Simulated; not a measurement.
{"material": "amorphous Sb₄₀S₃₂Se₂₈", "nominal_atomic_percent": {"S": 32.0, "Sb": 40.0, "Se": 28.0}, "how_its_cells_were_made": "A learned potential (a NEP) cooled 6 melts of about 100 atoms (starting temperature 1200 K) at 0.7 K/ps, under 0.3 GPa, and another, PET-MAD, annealed them. VASP, in r²SCAN+rVV10 without spin, then relaxed each glass's atoms and volume at 0 K. The melts were cooled under a load, which was chosen to bring six trial glasses near their measured densities. So fast a quench leaves more disorder than a real glass has, and the composition may really crystallise or unmix.", "cell": "Number 1 of 6. One cell's values scatter about the glass's.", "atoms_in_the_cell": {"S": 32, "Sb": 40, "Se": 28}, "structure": {"method": "A learned potential's quench, last relaxed in r²SCAN+rVV10 by our DFT code.", "cubic_cell_side_angstrom": 14.339, "positions_angstrom": {"S": [[8.09, 10.88, 13.22], [1.39, 6.91, 13.41], [6.13, 3.33, 1.05], [8.45, 3.8, 3.14], [8.79, 9.39, 4.68], [10.63, 8.19, 11.69], [6.97, 0.56, 3.65], [7.35, 11.72, 2.58], [3.77, 0.67, 10.62], [3.81, 0.67, 6.46], [4.48, 4.33, 12.24], [9.7, 1.81, 8.72], [7.37, 13.98, 10.96], [11.4, 3.5, 5.88], [10.37, 9.49, 1.1], [0.85, 0.76, 14.08], [2.18, 8.56, 10.36], [8.16, 3.6, 11.76], [13.67, 9.58, 12.39], [10.31, 11.29, 6.99], [4.66, 11.67, 11.88], [11.42, 11.43, 3.59], [13.72, 5.16, 2.18], [12.66, 4.54, 13.21], [13.29, 8.68, 2.48], [1.33, 12.31, 11.78], [6.44, 6.99, 5.58], [13.8, 11.9, 6.77], [6.28, 14.09, 0.03], [11.93, 7.08, 4.86], [10.25, 5.95, 1.19], [5.7, 3.4, 5.56]], "Sb": [[11.88, 12.86, 7.98], [3.21, 13.46, 12.86], [13.18, 10.27, 4.83], [1.05, 10.17, 8.84], [8.9, 13.83, 9.05], [3.38, 6.53, 0.44], [5.4, 5.33, 4.08], [13.77, 13.47, 12.9], [13.25, 2.02, 6.77], [2.75, 2.17, 4.77], [1.35, 13.83, 1.89], [10.68, 11.42, 13.97], [5.38, 8.44, 10.08], [12.96, 7.55, 11.2], [10.42, 9.55, 9.6], [7.68, 1.37, 1.43], [9.08, 12.64, 5.26], [1.96, 13.3, 6.53], [11.91, 2.19, 10.01], [5.39, 12.56, 9.71], [10.97, 4.41, 3.12], [11.98, 13.71, 2.79], [3.51, 7.28, 7.17], [1.76, 9.29, 12.68], [6.52, 5.75, 12.67], [7.93, 2.33, 5.08], [14.23, 6.87, 3.86], [0.73, 5.22, 9.33], [6.01, 1.92, 11.36], [12.53, 6.47, 0.4], [6.55, 9.67, 3.69], [2.54, 2.05, 8.94], [8.32, 4.05, 9.36], [10.63, 3.35, 13.88], [8.51, 8.58, 14.15], [4.07, 2.74, 14.25], [11.96, 5.71, 6.98], [6.19, 11.66, 0.44], [8.8, 6.94, 4.81], [1.07, 9.81, 1.56]], "Se": [[7.32, 6.62, 10.33], [3.06, 5.67, 5.18], [0.8, 0.11, 8.57], [11.2, 1.28, 12.34], [13.3, 11.94, 0.65], [6.04, 2.7, 8.94], [9.5, 6.56, 7.28], [1.1, 8.23, 7.01], [3.0, 12.04, 0.93], [10.67, 0.33, 4.99], [11.41, 4.66, 9.88], [0.66, 3.96, 6.97], [12.61, 8.42, 8.71], [3.26, 11.37, 7.91], [6.67, 8.07, 1.65], [2.73, 7.99, 2.54], [11.74, 2.33, 1.72], [11.81, 11.68, 10.31], [10.02, 13.52, 1.06], [2.53, 4.24, 1.34], [1.11, 11.16, 3.8], [0.93, 3.11, 10.79], [6.95, 10.44, 9.45], [7.35, 13.81, 6.99], [3.48, 0.79, 2.65], [0.25, 1.18, 4.65], [5.24, 8.25, 12.65], [3.31, 5.46, 9.05]]}}, "density": {"method": "The volume that VASP's r²SCAN+rVV10 gave after the learned potential's quench.", "known_error": "It was about 4% under the measured density in 32 chalcogenide glasses and films.", "g_per_cm3": 4.57}, "thermal_conductivity": {"method": "Calculated by the harmonic theory of Allen and Feldman, in r²SCAN+rVV10 without spin, by our plane-wave PAW DFT code. That relaxed the cell's atoms again at its volume, to 0.003 eV/Å, and found its force constants by perturbation theory, at 300 eV and Γ. They were interpolated to 4×4×4 wavevectors, with the long-ranged forces of the Born charges. A mode's diffusivity sums its couplings to the others by the heat flux, and we gave that sum's delta function a Gaussian's standard deviation of 0.39 meV, which is four spacings of the lower half of the modes. The modes have Bose–Einstein statistics, and the structure is frozen at every temperature. Anharmonicity, the long free paths of sound waves, any electrons' heat and a film's interfaces are left out.", "known_error": "It usually reads low, and it failed its check on changes. For about 35 chalcogenide glasses and films at room temperature, it gave a median of about 0.75 of the measured value, and 0.6 to 1.15 for eight in ten. Most bulk selenides read about 0.7, as did Ge₂Sb₂Te₅, the best-measured film, while one laboratory's films and two Te-rich glasses mostly read high. It followed the changes among bulk Ge–Ga–Se glasses, but among like tellurides it did worse than assuming none. Other temperatures are unchecked, and many such glasses soften or crystallise below 600 K.", "at_300_k_w_per_m_k": 0.186, "along_x_y_and_z_at_300_k_w_per_m_k": [0.184, 0.204, 0.169], "by_temperature_w_per_m_k": {"100 K": 0.157, "150 K": 0.172, "200 K": 0.179, "250 K": 0.183, "300 K": 0.186, "400 K": 0.188, "500 K": 0.189, "600 K": 0.19}}, "dielectric_response": {"method": "Perturbation theory in r²SCAN+rVV10 by our DFT code, on one shifted k-point, with the ions' part from the harmonic modes at Γ. One soft mode can dominate that part in a cell.", "known_error": "These weren't checked against measurements, and defect levels in a quenched cell's gap can inflate them. In 99 chalcogenide cells the electronic constant was a median 6% above that of a method in VASP, and the static one 9%.", "electronic_dielectric_constant": 8.99, "static_dielectric_constant": 24.0, "mean_born_charges_e": {"S": -2.3, "Sb": 3.27, "Se": -2.04}}, "run_times": ["r²SCAN+rVV10 relaxation, perturbation theory with a field and Allen–Feldman sums in our DFT code (100 atoms): 940 s on 16 vCPUs (AMD EPYC)."]}